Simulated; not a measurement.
{"material": "amorphous Ga₀.₇Ba₀.₃O₁.₃₅ on 4H-SiC", "family": "amorphous insulators on GaN and silicon carbide", "design": {"channel": "4H-SiC", "host": "Ga", "guest": "Ba", "share": 0.3, "nitrogen": 0}, "what": "one cell of amorphous Ga₀.₇Ba₀.₃O₁.₃₅", "formula": "Ba14Ga34O65", "method": "Quenched from the melt with the learned potential PET-MAD, which also gave the vibrations, and relaxed with its cell in r²SCAN (our DFT code). The gap with vibrations is from one snapshot, so its difference from the gap at rest is noisy. A gap is at Γ. It passes over one filled level for every 20 anions, and up to as many empty ones that are spread over fewer than ten atoms. The optical permittivity is from r²SCAN in VASP.", "check_against_measurements": {"summary": "Barriers for holes were compared with 18 photoemission values from three groups, mostly of simple oxides on GaN. A change of insulator within one group's values was 0.63 eV off, against 1.03 eV for predicting no change, but among the metal oxides alone it was hardly better than predicting no change. Barriers for electrons failed the same check (1.6 eV off, no better than no change), and oxynitrides, the interface's own dipole and the other properties are unchecked.", "properties": {"barrier for holes": {"bar": "missed, with an error in a change of 0.63 eV, where 0.5 was allowed and predicting no change gives 1.03", "least_change_taken_as_resolved": "0.65 eV"}}, "failed": {"barrier for electrons": "an error in a change of 1.63 eV, against a bar of 0.50 and 1.60 for predicting no change"}}, "known_limit": "Against 12 measured cases on GaN and SiC, ten of this method's conduction edges were within about 0.8 eV, as often high as low. MgO's was about 3 eV too low, and that of an oxide of Al and Ti 1.5 eV too high. So a change in the barrier for electrons between insulators was no better than predicting none.", "caveats": ["By our own rule, a cell is partly crystallised if its cations' strongest Bragg peak is over half a perfect crystal's. Glassy ones have 0.15 to 0.4 of it, and some lie between.", "The hybrid's gaps of these glasses can miss those of real films by about 2 eV either way. Silica's is 9.9 eV against a measured 8.9 (Afanas'ev and Stesmans, 2000), and MgO's barriers on GaN are 2.3 eV for holes and 0.1 for electrons, against a measured 1.2 and 2.8 (Supardan and colleagues, 2019)."], "quench_ps": 13.8, "partly_crystallised": false, "density_g_cm3": 4.951, "optical_permittivity_zz": 3.199, "gap_ev": {"r2scan": 2.976, "hse06": 4.031, "dielectric_dependent_pbe0": 5.349, "dielectric_dependent_pbe0_with_vibrations": 5.007}, "cations": {"Ba": {"anions_around": 5.929, "median_bond_angstrom": 2.744}, "Ga": {"anions_around": 4.088, "median_bond_angstrom": 1.857}}, "largest_force_left_ev_angstrom": 0.04, "structure_from_learned_potential": {"lattice_angstrom": [[12.164, 0.0, 0.0], [0.0, 12.164, 0.0], [0.0, 0.0, 12.164]], "sites_fractional": [["Ga", 0.2105, 0.997, 0.1753], ["Ba", 0.1166, 0.7262, 0.2676], ["Ba", 0.9596, 0.5403, 0.6766], ["Ba", 0.3272, 0.8211, 0.9915], ["Ga", 0.1371, 0.3141, 0.5921], ["O", 0.721, 0.7501, 0.1086], ["O", 0.4215, 0.922, 0.3572], ["O", 0.0809, 0.8717, 0.8596], ["Ga", 0.5154, 0.1735, 0.4404], ["Ga", 0.9773, 0.7789, 0.5137], ["O", 0.8385, 0.1656, 0.4902], ["O", 0.1887, 0.9722, 0.6886], ["Ga", 0.3274, 0.5448, 0.2782], ["O", 0.1192, 0.9948, 0.0463], ["O", 0.4039, 0.9853, 0.8268], ["O", 0.6393, 0.0612, 0.7936], ["O", 0.1218, 0.737, 0.0426], ["O", 0.9554, 0.8275, 0.1586], ["O", 0.5028, 0.2963, 0.5239], ["Ba", 0.2276, 0.995, 0.4581], ["O", 0.0878, 0.1621, 0.8472], ["Ga", 0.7255, 0.7317, 0.4979], ["Ba", 0.9689, 0.4769, 0.3491], ["Ba", 0.6462, 0.264, 0.7028], ["Ga", 0.6947, 0.7372, 0.7544], ["O", 0.4035, 0.1563, 0.3406], ["Ga", 0.691, 0.5162, 0.5714], ["O", 0.0129, 0.7888, 0.668], ["O", 0.0649, 0.8644, 0.4276], ["Ba", 0.4387, 0.6815, 0.614], ["O", 0.3459, 0.1215, 0.6059], ["Ga", 0.437, 0.0343, 0.2536], ["Ga", 0.6519, 0.146, 0.2152], ["O", 0.5989, 0.4943, 0.6882], ["O", 0.1344, 0.0733, 0.2798], ["O", 0.2508, 0.8559, 0.1959], ["O", 0.803, 0.3674, 0.0619], ["Ga", 0.0733, 0.0695, 0.7248], ["O", 0.9772, 0.6339, 0.4821], ["Ga", 0.0133, 0.294, 0.8078], ["O", 0.8899, 0.268, 0.7223], ["Ga", 0.3995, 0.4299, 0.8142], ["O", 0.573, 0.0554, 0.513], ["Ga", 0.2747, 0.4877, 0.0181], ["Ga", 0.9341, 0.2374, 0.5816], ["O", 0.3712, 0.4999, 0.1361], ["O", 0.6696, 0.6605, 0.882], ["O", 0.9341, 0.1691, 0.0368], ["O", 0.9379, 0.0098, 0.7381], ["Ga", 0.3776, 0.2695, 0.6069], ["Ga", 0.6451, 0.5029, 0.8373], ["O", 0.0096, 0.3528, 0.5131], ["O", 0.1091, 0.3751, 0.7249], ["O", 0.682, 0.5967, 0.4387], ["O", 0.5857, 0.8928, 0.9583], ["O", 0.4399, 0.6024, 0.346], ["Ga", 0.0427, 0.8638, 0.0167], ["Ga", 0.4991, 0.9271, 0.4894], ["O", 0.6315, 0.3537, 0.8917], ["O", 0.5828, 0.0139, 0.2203], ["O", 0.8103, 0.3447, 0.29], ["O", 0.8011, 0.4941, 0.8316], ["O", 0.1311, 0.4949, 0.0621], ["O", 0.8979, 0.851, 0.9555], ["O", 0.2918, 0.616, 0.9434], ["Ga", 0.8623, 0.7457, 0.0679], ["Ga", 0.5531, 0.9402, 0.817], ["O", 0.1916, 0.5067, 0.3027], ["Ba", 0.4007, 0.1807, 0.9582], ["Ga", 0.3468, 0.9989, 0.6892], ["Ga", 0.8639, 0.4655, 0.9621], ["O", 0.0087, 0.3306, 0.1912], ["O", 0.9196, 0.6019, 0.0246], ["O", 0.746, 0.3829, 0.5235], ["O", 0.3459, 0.0578, 0.1339], ["O", 0.5992, 0.2167, 0.0906], ["O", 0.7942, 0.8444, 0.7587], ["Ba", 0.5565, 0.776, 0.2656], ["Ga", 0.8735, 0.2633, 0.1599], ["Ga", 0.0733, 0.1333, 0.0005], ["Ga", 0.936, 0.8671, 0.7954], ["O", 0.0887, 0.6024, 0.8312], ["O", 0.8005, 0.1319, 0.2009], ["O", 0.4973, 0.5227, 0.8933], ["Ga", 0.6213, 0.7522, 0.9943], ["O", 0.4269, 0.2976, 0.7478], ["O", 0.5682, 0.8165, 0.7268], ["O", 0.595, 0.8084, 0.4814], ["O", 0.9912, 0.3813, 0.9319], ["O", 0.7474, 0.6541, 0.6336], ["O", 0.5997, 0.4702, 0.1122], ["Ga", 0.0737, 0.3525, 0.0587], ["Ba", 0.7546, 0.9931, 0.6147], ["Ba", 0.5895, 0.4423, 0.3227], ["Ga", 0.6523, 0.3483, 0.0392], ["O", 0.0729, 0.1641, 0.6031], ["O", 0.8344, 0.8324, 0.4779], ["O", 0.172, 0.2373, 0.0543], ["O", 0.6334, 0.2215, 0.3503], ["O", 0.324, 0.3759, 0.936], ["O", 0.3265, 0.5215, 0.7194], ["Ba", 0.7624, 0.0407, 0.9711], ["Ba", 0.2191, 0.2681, 0.2875], ["O", 0.4978, 0.6973, 0.0662], ["O", 0.3876, 0.8935, 0.5865], ["Ba", 0.9311, 0.9883, 0.3057], ["Ga", 0.1471, 0.8289, 0.7302], ["Ga", 0.7667, 0.2744, 0.4131], ["Ga", 0.2375, 0.6085, 0.8016], ["Ga", 0.4922, 0.5487, 0.0443], ["Ga", 0.0698, 0.6129, 0.9792], ["O", 0.2664, 0.7441, 0.7381], ["O", 0.2631, 0.3182, 0.5188]]}, "structure_after_r2scan": {"lattice_angstrom": [[12.536, 0.046, 0.024], [0.046, 11.987, -0.098], [0.024, -0.098, 11.906]], "sites_fractional": [["Ga", 0.2099, 0.9979, 0.1802], ["Ba", 0.108, 0.7197, 0.2718], ["Ba", 0.9606, 0.5402, 0.6746], ["Ba", 0.3214, 0.8217, 0.9992], ["Ga", 0.1351, 0.3097, 0.589], ["O", 0.723, 0.7498, 0.1103], ["O", 0.427, 0.9237, 0.3589], ["O", 0.0766, 0.8751, 0.8605], ["Ga", 0.5131, 0.1767, 0.4364], ["Ga", 0.9738, 0.7821, 0.5136], ["O", 0.8441, 0.1619, 0.4796], ["O", 0.1895, 0.966, 0.6884], ["Ga", 0.3327, 0.5559, 0.2927], ["O", 0.1163, 0.9915, 0.054], ["O", 0.4053, 0.9803, 0.8307], ["O", 0.6332, 0.0648, 0.7894], ["O", 0.1202, 0.7351, 0.0443], ["O", 0.9527, 0.8259, 0.1618], ["O", 0.4927, 0.3016, 0.5221], ["Ba", 0.2308, 0.983, 0.455], ["O", 0.0854, 0.1576, 0.845], ["Ga", 0.729, 0.735, 0.4956], ["Ba", 0.9545, 0.4763, 0.344], ["Ba", 0.6363, 0.2634, 0.696], ["Ga", 0.6979, 0.7417, 0.7542], ["O", 0.4072, 0.1634, 0.3311], ["Ga", 0.6971, 0.5194, 0.5696], ["O", 0.0104, 0.782, 0.6705], ["O", 0.0607, 0.8697, 0.4313], ["Ba", 0.4391, 0.6725, 0.6162], ["O", 0.3386, 0.1198, 0.6104], ["Ga", 0.4368, 0.0328, 0.2495], ["Ga", 0.6506, 0.1432, 0.2107], ["O", 0.6011, 0.5024, 0.683], ["O", 0.14, 0.082, 0.2861], ["O", 0.2406, 0.8552, 0.215], ["O", 0.7992, 0.3641, 0.0552], ["Ga", 0.0734, 0.0636, 0.7191], ["O", 0.9778, 0.6356, 0.4762], ["Ga", 0.0112, 0.2898, 0.806], ["O", 0.8929, 0.2639, 0.7173], ["Ga", 0.402, 0.4292, 0.8221], ["O", 0.5681, 0.0623, 0.5187], ["Ga", 0.276, 0.4901, 0.0293], ["Ga", 0.9382, 0.2331, 0.5739], ["O", 0.3742, 0.5166, 0.1444], ["O", 0.672, 0.6625, 0.8825], ["O", 0.9366, 0.1617, 0.0357], ["O", 0.9401, 0.0071, 0.7281], ["Ga", 0.373, 0.269, 0.6092], ["Ga", 0.6466, 0.5071, 0.835], ["O", 0.0127, 0.3486, 0.5042], ["O", 0.1043, 0.3729, 0.7238], ["O", 0.6884, 0.5978, 0.4329], ["O", 0.5967, 0.9, 0.958], ["O", 0.4436, 0.6064, 0.3654], ["Ga", 0.0395, 0.8611, 0.0189], ["Ga", 0.5009, 0.9291, 0.495], ["O", 0.6327, 0.3576, 0.887], ["O", 0.5787, 0.0126, 0.2146], ["O", 0.8051, 0.3425, 0.2841], ["O", 0.8005, 0.4951, 0.8263], ["O", 0.1335, 0.4932, 0.0661], ["O", 0.8994, 0.8473, 0.9547], ["O", 0.2921, 0.6146, 0.9456], ["Ga", 0.8609, 0.7453, 0.0691], ["Ga", 0.5524, 0.9413, 0.8158], ["O", 0.2013, 0.514, 0.3102], ["Ba", 0.4126, 0.176, 0.9607], ["Ga", 0.3432, 0.9949, 0.693], ["Ga", 0.8622, 0.4637, 0.958], ["O", 0.0006, 0.3304, 0.1894], ["O", 0.9207, 0.5992, 0.026], ["O", 0.7472, 0.3816, 0.5227], ["O", 0.3448, 0.0429, 0.1283], ["O", 0.5959, 0.2225, 0.0912], ["O", 0.792, 0.8533, 0.7627], ["Ba", 0.5639, 0.7774, 0.2686], ["Ga", 0.8702, 0.2598, 0.1526], ["Ga", 0.0743, 0.13, 0.0009], ["Ga", 0.9346, 0.8661, 0.7924], ["O", 0.0907, 0.599, 0.8312], ["O", 0.7944, 0.1274, 0.191], ["O", 0.4994, 0.5281, 0.8908], ["Ga", 0.6231, 0.7571, 0.9965], ["O", 0.4287, 0.295, 0.7514], ["O", 0.5711, 0.8142, 0.7255], ["O", 0.605, 0.8174, 0.4822], ["O", 0.9893, 0.3814, 0.9321], ["O", 0.7552, 0.6567, 0.6322], ["O", 0.5976, 0.4769, 0.1118], ["Ga", 0.0724, 0.352, 0.0594], ["Ba", 0.7539, 0.9975, 0.6094], ["Ba", 0.5858, 0.4418, 0.3231], ["Ga", 0.6515, 0.3521, 0.0375], ["O", 0.0736, 0.1585, 0.5953], ["O", 0.8357, 0.8348, 0.4774], ["O", 0.1686, 0.2362, 0.0556], ["O", 0.6345, 0.2195, 0.3518], ["O", 0.3372, 0.3759, 0.952], ["O", 0.3259, 0.5125, 0.7221], ["Ba", 0.7682, 0.0387, 0.9595], ["Ba", 0.2184, 0.2773, 0.2967], ["O", 0.4995, 0.7067, 0.0656], ["O", 0.3917, 0.8891, 0.5893], ["Ba", 0.9414, 0.0017, 0.3042], ["Ga", 0.1431, 0.8232, 0.7322], ["Ga", 0.7662, 0.2712, 0.4093], ["Ga", 0.2355, 0.6021, 0.8022], ["Ga", 0.4905, 0.5551, 0.0445], ["Ga", 0.0676, 0.6084, 0.9816], ["O", 0.2598, 0.7373, 0.7337], ["O", 0.2609, 0.318, 0.5204]]}, "run_times": ["r²SCAN and HSE06 on the channel's crystal in our DFT code (8 atoms): 8 s on 16 vCPUs (Intel Xeon).", "melt, quench and vibrations of the glass with PET-MAD, 6 runs (113 atoms): 2,467 to 2,678 s each on 4 vCPUs (AMD EPYC).", "r²SCAN relaxation of the glass in our DFT code, 6 runs (113 atoms): 236 to 598 s each on 16 vCPUs (AMD EPYC, Intel Xeon).", "levels of the glass in our DFT code, once with HSE06 and twice with dielectric-dependent PBE0, 6 runs (113 atoms): 511 to 1,018 s each on 16 vCPUs (AMD EPYC, Intel Xeon).", "melt and quench of the insulator on the channel with PET-MAD, 10 runs (281 atoms): 653 to 2,136 s each on 16 vCPUs (AMD EPYC, Intel Xeon).", "r²SCAN relaxation of the stack in our DFT code, 10 runs (377 atoms): 212 to 512 s each on 16 vCPUs (Intel Xeon)."]}